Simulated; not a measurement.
{"formula": "Y3CS2", "space_group": "C2/m", "property": "relaxed structure and formation energy", "method": {"name": "r²SCAN", "program": "dft", "known_error": "On compounds other than oxides and halides in our tests, it missed measured formation enthalpies by 0.06 eV per atom and volumes by 1.6% on average. Its competing phases and elements may have used any of our builds. Put on one zero, their energies agreed within 0.13 meV per atom in nine of ten, but about one magnetic run in fifty ended in another state."}, "notes": ["A learned potential took the relaxation's first steps, and DFT finished it. No distortion of lower symmetry was looked for, except any that an order of spins or orbitals brings, so the crystal may be unstable against one.", "The hull is built from a list of measured and predicted phases of these elements, in the same method. Most of those were relaxed by a learned potential and then loosely by DFT, which in a few left the potential's cell as it was.", "In our tests the cohesive energies of 22 transition metals missed by 0.4 eV per atom on average, and a compound carries its elements' errors in proportion.", "The states at the Fermi level are averaged over about 0.1 eV.", "A label such as Y1 counts that element's sites, in the structure's order.", "The formation energy is relative to hcp Y (ferromagnetic in r²SCAN, unlike the real metal; the moments lower that metal by about 40 meV per Y atom), graphite and orthorhombic S₈."], "values": {"formation_energy_eV_per_atom": -1.829, "energy_above_hull_meV_per_atom": 0, "cohesive_energy_eV_per_atom": 6.14, "band_gap_eV": 0.0, "states_at_fermi_level_per_eV_per_atom": 0.26, "unenhanced_sommerfeld_coefficient_mJ_per_K2_per_mol_of_atoms": 0.61, "density_g_per_cm3": 4.81, "volume_Å3_per_atom": 19.73, "magnetic_order": "none", "dimensions_of_bonding": 3, "is_polar": false, "nearest_neighbours_Å": {"Y–C": 2.53, "Y–S": 2.7}, "neighbours": {"Y1": "2 C at 2.54 Å, 4 S (1 at 2.70, 1 at 2.73 and 2 at 2.84 Å) and 7 Y (1 at 3.36, 2 at 3.65 and 4 at 3.66 Å) [YC₂S₄ octahedron, angles 80 to 97°]", "Y2": "2 C at 2.53 and 2.54 Å, 4 S (1 at 2.73, 1 at 2.74 and 2 at 2.88 Å) and 7 Y (1 at 3.37, 1 at 3.65 and 5 at 3.66 Å) [YC₂S₄ octahedron, angles 81 to 97°]", "C": "6 Y (2 at 2.53 and 4 at 2.54 Å)", "S1": "6 Y (2 at 2.73 and 4 at 2.74 Å)", "S2": "6 Y (2 at 2.70 and 4 at 2.88 Å)", "S3": "6 Y (2 at 2.73, 2 at 2.84 and 2 at 2.88 Å)"}, "lowest_mixture_of_other_formulas": [{"formula": "Y4CS3", "space_group": "Cmmm", "share_of_atoms": 0.667, "formation_energy_eV_per_atom": -1.94, "structure_is_from": "Alexandria"}, {"formula": "Y2CS", "space_group": "R-3m", "share_of_atoms": 0.333, "formation_energy_eV_per_atom": -1.54, "structure_is_from": "Alexandria"}], "energy_above_that_mixture_meV_per_atom": -23}, "structure": {"cell": {"a": 6.572, "b": 11.367, "c": 6.708, "beta": 109.09}, "sites": [["Y", "4i", 0.2839, 0, 0.7802], ["Y", "8j", 0.2472, 0.3212, 0.7785], ["C", "4g", 0, 0.3326, 0], ["S", "2a", 0, 0, 0], ["S", "2d", 0, 0.5, 0.5], ["S", "4h", 0, 0.1608, 0.5]], "relaxed_in": "r²SCAN", "before_relaxation": {"source": "a guess, made by putting other elements into another crystal's structure, and relaxing or resizing it with learned potentials", "space_group": "C2/m", "cell": {"a": 6.573, "b": 11.367, "c": 6.737, "beta": 108.99}, "sites": [["Y", "4i", 0.2859, 0, 0.7828], ["Y", "8j", 0.2479, 0.3207, 0.7811], ["C", "4g", 0, 0.3327, 0], ["S", "2a", 0, 0, 0], ["S", "2d", 0, 0.5, 0.5], ["S", "4h", 0, 0.1602, 0.5]]}}, "notes_on_the_results": {"notes": ["Through its 2 C and 4 S, each Y shares edges with 12 Y, and corners with 6 Y (Y–C/S–Y 172 to 180°).", "Another structure of this formula, one from OQMD in space group Immm, lies 33 meV per atom above the crystal.", "The relaxed crystal is itself among the listed phases, one built by analogy with a form of Y₆C₂OS₃.", "No lower state came from starting with parallel spins.", "Its electrons could fill whole bands, but these overlap the next by at least 1.95 eV."]}, "run_times": {"relaxation_and_ground_state": ["The learned potential PET-MAD, first guess at the structure, which DFT may not use (12 atoms): 16 s on 4 vCPUs (Intel Xeon).", "r²SCAN single point, 2 runs (12 atoms): 12 s (135 k-points, light settings) and 15 s (36 k-points, spin-polarised) on 4 vCPUs (AMD EPYC).", "r²SCAN single point, 3 runs (12 atoms): from 8 s (135 k-points, spin-polarised, light settings) to 13 s (448 k-points) on 16 vCPUs, summing to 31 s.", "r²SCAN relaxation (12 atoms, 180 k-points, 5 steps): 12 s on 16 vCPUs (AMD EPYC).", "r²SCAN single point with band energies (12 atoms, 192 k-points, bands at 276 k-points): 15 s on 16 vCPUs (AMD EPYC).", "Together these used 18 vCPU-minutes."]}}